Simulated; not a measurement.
{"formula": "Ba2SrAs4", "space_group": "Fdd2", "property": "self-trapping of a carrier as a small polaron", "of": {"carrier": "electron"}, "method": {"name": "r²SCAN+rVV10 supercell at one k-point, searched from several distortions in PBEsol, with the carrier's self-interaction avoided by taking its energy from an orbital of the distorted, neutral cell and its forces from a run with a twentieth of it, and corrected for the cell's size", "program": "VASP 6.6.1, with our DFT code for the permittivities, and pydefect 0.10.1 for the correction", "known_error": "In 34 cases in oxides and halides, of which only three were free holes, it agreed with measurement on whether a carrier traps itself."}, "notes": ["A starting distortion around a single atom was calculated for Ba and Sr, and for no other element."], "caution": "The crystal's structure or ground state is in some doubt; see the notes after the results.", "values": {"trapping_energy_eV": 0.0}, "structure": {"cell": {"a": 15.409, "b": 18.753, "c": 6.078}, "sites": [["Ba", "16b", -0.0008, 0.168, 0], ["Sr", "8a", 0, 0, 0.5172], ["As", "16b", 0.0819, 0, 0.0145], ["As", "16b", 0.0943, 0.3287, 0.9967]], "relaxed_in": "r²SCAN+rVV10", "starting_structure": "a calculated one, made by putting other elements into a structure from the Materials Project or the Crystallography Open Database and relaxing it with the learned potential PET-OMat"}, "ground_state": {"method": "r²SCAN+rVV10", "program": "our DFT code", "energy_above_hull_meV_per_atom": 7, "magnetic_order": "none"}, "notes_on_the_results": {"notes": ["The supercell has 56 atoms, and its images lie 12.2 Å apart. In that cell, at one mean-value k-point, away from Γ, VASP relaxed four starting distortions with PBEsol, in which none bound the electron, and then the likeliest of them with r²SCAN+rVV10. In r²SCAN+rVV10, at that k-point, the undistorted cell's lowest empty orbital is 62% on As, 31% on Ba and 7% on Sr, counting only what lies within spheres about the atoms, which would miss much of it if it is s-like.", "No self-trapped electron was found. Held on a bonded pair of As that were 2.48 Å apart, it costs 0.34 eV more than a free electron at the conduction-band bottom, and is on the verge of spreading out. So the trapping energy is given as 0. A large polaron, wider than the cell, isn't ruled out.", "The remaining notes are on the crystal's structure and ground state.", "At its size, the gap in r²SCAN+rVV10 is typically 20 to 40% too narrow, by our tests, and can be under half the real one."]}, "run_times": {"this_property": ["Our DFT code, r²SCAN single point, 2 runs (14 atoms): 17 s (24 k-points) and 42 s (96 k-points) on 4 vCPUs (AMD EPYC).", "Our DFT code, r²SCAN single point with band energies (14 atoms, 48 k-points, bands at 88 k-points): 30 s on 16 vCPUs (AMD EPYC).", "Our DFT code, r²SCAN single point with band energies (14 atoms, 48 k-points, bands at 4 k-points): 28 s on 4 vCPUs (AMD EPYC).", "Our DFT code, r²SCAN DFPT Γ-point phonons, permittivity and Born charges with their ground state (14 atoms, 48 k-points, further k-points of its own for the field's response): 2.4 min on 16 vCPUs (AMD EPYC).", "pydefect, finite-size charge corrections: 3 s on 4 vCPUs (AMD EPYC)."]}}